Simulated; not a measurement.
{"formula": "Sr2InO3Br", "space_group": "P4/nmm", "property": "Bader charges", "method": {"name": "r²SCAN+rVV10, with Bader's analysis of the density", "program": "our DFT code", "known_error": "In our tests on over 100 crystals, our DFT code's and VASP's mean charges of an element differed by 0.01 e in the median, and by about 0.3 e at most, in perchlorates, where our DFT code's match a calculation with all the electrons."}, "notes": ["A Bader charge is not an oxidation state: in a salt it's usually smaller, and in an alloy it also counts how the atoms share the space.", "Our own script averages the atoms' charges, and gives any maximum of the density on a bond between two like atoms of a non-metal or metalloid to those atoms.", "The remaining notes are on the crystal's structure and ground state.", "The gap in r²SCAN+rVV10 is typically 20 to 30% too narrow, by our tests."], "caution": "The crystal's structure or ground state is in some doubt; see the notes after the results.", "values": {"mean_charges_e": {"Sr": 1.59, "In": 1.87, "O": -1.42, "Br": -0.79}, "mean_basin_volumes_Å3": {"Sr": 17.6, "In": 11.7, "O": 15.4, "Br": 33.4}}, "structure": {"origin_choice": 2, "cell": {"a": 4.134, "c": 14.795}, "sites": [["Sr", "2c", 0.25, 0.25, 0.0911], ["Sr", "2c", 0.25, 0.25, 0.3364], ["In", "2c", 0.25, 0.25, 0.7928], ["O", "2c", 0.25, 0.25, 0.933], ["O", "4f", 0.75, 0.25, 0.2319], ["Br", "2c", 0.25, 0.25, 0.5773]], "relaxed_in": "r²SCAN+rVV10", "starting_structure": "a calculated one, made by putting other elements into a structure from the Materials Project or the Crystallography Open Database and relaxing it with the learned potential PET-OMat"}, "ground_state": {"method": "r²SCAN+rVV10", "program": "our DFT code", "energy_above_hull_meV_per_atom": 25, "magnetic_order": "none"}, "notes_on_the_results": {"notes": ["The remaining notes are on the crystal's structure and ground state.", "The crystal's strongest bonds, judged by their lengths, formed layers before its relaxation, and now form a three-dimensional network."]}, "run_times": {"this_property": ["Our DFT code, r²SCAN+rVV10 single point with Bader charges (14 atoms, 243 k-points): 29 s on 4 vCPUs (Intel Xeon)."]}}